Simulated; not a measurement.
{"formula": "Cu3Co3Te2O16", "space_group": "P1", "property": "altermagnetism and spin splitting", "method": {"name": "r²SCAN+U (U = 2.3 eV on Co)", "program": "dft", "known_error": "Its classing of a given order agreed with a second analysis for all 137 antiferromagnets in our tests, so it is as sure as the calculated order and structure."}, "notes": ["The values leave out spin–orbit coupling.", "The remaining notes are on the crystal's structure and ground state.", "r²SCAN binds monovalent Cu in oxides too weakly against divalent Cu and the metal, by about 0.1 eV for each Cu atom in our test against measurement. So it makes Cu₂O unstable against CuO and Cu, though the real one is stable.", "r²SCAN+U can choose the wrong magnetic order, or give one to a crystal that really has none."], "caution": "The crystal's structure or ground state is in some doubt; see the notes after the results.", "structure": {"cell": {"a": 5.684, "b": 5.711, "c": 8.985, "alpha": 91.24, "beta": 89.73, "gamma": 119.94}, "sites": [["Cu", "1a", 0, 0, 0], ["Cu", "1a", 0.1661, 0.8301, 0.4998], ["Cu", "1a", 0.6598, 0.8286, 0.4973], ["Co", "1a", 0.493, 0.4916, 0.9971], ["Co", "1a", 0.6621, 0.3238, 0.4977], ["Co", "1a", 1.0003, 0.4924, -0.0024], ["Te", "1a", 0.1679, 0.33, 0.7226], ["Te", "1a", 0.4995, 0.0014, 0.22], ["O", "1a", 0.1621, 0.8279, 0.1157], ["O", "1a", 0.1708, 0.3397, 0.0995], ["O", "1a", 0.3153, 0.6266, 0.8752], ["O", "1a", 0.3225, 0.186, 0.8697], ["O", "1a", 0.3412, 0.6992, 0.3644], ["O", "1a", 0.3563, 0.1595, 0.3693], ["O", "1a", 0.5014, 0.495, 0.6173], ["O", "1a", 0.493, 0.0058, 0.6007], ["O", "1a", 0.6635, 0.8243, 0.1183], ["O", "1a", 0.666, 0.3331, 0.1135], ["O", "1a", 0.7971, 0.1528, 0.369], ["O", "1a", 0.8342, 0.65, 0.4014], ["O", "1a", 0.826, 0.6516, 0.9049], ["O", "1a", 0.8662, 0.1848, 0.8704], ["O", "1a", 0.9928, 0.4899, 0.6195], ["O", "1a", 0.997, 0.9911, 0.6183]], "relaxed_in": "r²SCAN+U (U = 2.3 eV on Co)", "starting_structure": "a calculated one from the Materials Project"}, "values": {"is_altermagnet": false, "largest_spin_moment_within_a_sphere_μB": 0.97}, "ground_state": {"method": "r²SCAN+U", "program": "dft", "energy_above_hull_meV_per_atom": 115, "magnetic_order": "antiferromagnetic"}, "notes_on_the_results": {"notes": ["In the calculated order, spins are parallel out to 2.81 Å, and opposed in all of the Cu2–Cu3 pairs at 2.87 Å. An element's sites are numbered as they come in the structure. The real crystal's pattern can be another.", "It isn't an altermagnet, since a translation takes one spin's atoms to the other's, which makes the two spins' bands the same at every k-point. None of the orders that were searched is one.", "The remaining notes are on the crystal's structure and ground state.", "One compound that might be among its lowest competing phases, Cu₅Co₁₉O₃₂ (structure by analogy, space group R3m, with 56 atoms in its primitive cell), went uncalculated, so the energy above the hull may be too low.", "The ground state's band edges weren't searched for again with spin–orbit coupling, so its gap with that may be too wide.", "The crystal has moments on Cu, which has no U, and in our tests on such compounds so narrow a gap in r²SCAN+U was typically a seventh of HSE06's."]}}